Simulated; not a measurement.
{"material": "Mo₂N on Si(110)", "family": "metallic compounds on silicon and germanium", "design": {"semiconductor": "Si", "face": "(110)", "contact": "Mo2N"}, "name": "Mo₂N on Si(110)", "semiconductor": "Si", "semiconductor_face": "(110)", "contact": "Mo2N", "contact_structure": "relaxed from COD 1541975", "contact_space_group": "I4_1/amd", "spin": "none, so any magnetic order is left out", "terminating_element": null, "segregated_element": null, "method": "Periodic cells of alternating semiconductor and contact, each with two interfaces and its own orientation of the contact, which takes the strain. The learned potential PET-MAD chose each cell's endings and arrangement. Our DFT code then relaxed all but the semiconductor's middle in r²SCAN (PAW, 480 eV). A barrier joins r²SCAN's Fermi level to the bulk's HSE06 band edges through the electrostatic potential in that middle, with spin–orbit coupling in the valence edge. It and the interface energy are means of the cell's two interfaces. The interface energy is against the bulk semiconductor and the strained contact, whose strain energy is the learned potential's, at the chemical potentials given, which are in the middle of any range that is left free, and against the pure element for any added atoms. That with no reservoir has each cell at the potentials that favour it least, of those that the two crystals allow. A relaxation has settled once its forces are under 0.12 eV/Å and the next step promises under 0.03 eV, or once they are under 0.35 eV/Å and two steps have gained under 0.03 eV.", "check_against_measurements": {"summary": "This method failed its comparison with measurements on such contacts. Against published barriers of 12 compound contacts on Si and Ge, half of them sputtered nitrides and most with one reading, it was 0.30 eV off (root mean square). The difference between two contacts was 0.36 eV off, which is worse than the 0.26 eV of predicting none, and had the right sign in only 7 of 18 pairs that differ by 0.2 eV or more. Three of the nitrides, including the worst miss, had an amorphous layer at the interface, which the calculation lacks, but it fails without them too. SiGe and interface energies are unchecked. So these values are this method's, and aren't known to be a real contact's.", "properties": {}}, "notes": ["every interface is clean and at 0 K; the search lets the outer 3 to 4 Å of each crystal mix, which for a reactive metal can take up most or all of the contact, as that may be only 11 Å thick", "the search is short and can miss the lowest arrangement, and the barriers have no image lowering or band bending", "the k-mesh is shifted to leave out the zone's centre, so states at a band's very edge aren't sampled; a negative barrier means that the Fermi level lies in the band, and its size is rough", "VASP supplied the band edges' small steps from the k-mesh to the true extrema, and the spin–orbit shift"], "caution": "Some of these results are doubtful; see the notes after them.", "electron_barrier_eV": 0.6, "hole_barrier_eV": 0.52, "hse06_band_gap_eV": 1.12, "interface_energy_J_per_m2": 1.35, "interface_energy_with_no_reservoir_J_per_m2": 1.41, "values_are": "means over the cells", "cells_without_a_result": 0, "barrier_standard_error_eV": 0.1, "barrier_standard_error_is": "from the 0.14 eV by which such a contact's cells usually scatter", "chemical_potentials_against_the_elements_eV": {"Si": 0.0, "Mo": -0.24, "N": -0.48}, "cells": [{"contact_face": "(100)", "contact_strains_percent": [4.8, -1.3], "area_angstrom2": 104.6, "formula": "Mo86N42Si127", "electron_barrier_eV": 0.6, "hole_barrier_eV": 0.52, "interface_energy_J_per_m2": 1.3, "k_mesh": [4, 2, 1], "largest_force_eV_per_angstrom": 0.082, "relaxation_settled": true, "thickest_mixed_layer_angstrom": 1.2, "contact_atoms": 128, "contact_atoms_over_3.6_angstrom_from_the_semiconductors": 83, "structure_from_the_learned_potential": {"lattice_angstrom": [[-7.693, 5.44, 0.0], [-3.846, -10.879, 0.0], [-2.698, -1.026, 39.03]], "species": ["N", "N", "N", "Mo", "Mo", "Mo", "Mo", "Mo", "N", "Mo", "N", "Mo", "N", "Mo", "Mo", "Mo", "Mo", "Mo", "Mo", "Mo", "Mo", "Mo", "Mo", "Mo", "Mo", "Mo", "Mo", "Mo", "N", "N", "N", "N", "Mo", "N", "N", "Mo", "Si", "Si", "Si", "Si", "Si", "Si", "Mo", "N", "Si", "Si", "Si", "Si", "Si", "Si", "Si", "Si", "Si", "Si", "Si", "Si", "Si", "Si", "Si", "Si", "Si", "Si", "Si", "Si", "Si", "Si", "Si", "Si", "Si", "Si", "Si", "Si", "Si", "Si", "Si", "Si", "Si", "Si", "Si", "Si", "Si", "Si", "Si", "Si", "Si", "Si", "Si", "Si", "Si", "Si", "Si", "Si", "Si", "Si", "Si", "Si", "Si", "Si", "Si", "Si", "Si", "Si", "Si", "Si", "Si", "Si", "Si", "Si", "Si", "Si", "Si", "Si", "Si", "Si", "Si", "Si", "Si", "Si", "Si", "Si", "Si", "Si", "Si", "Si", "Si", "Si", "Si", "Si", "Si", "Si", "Si", "Si", "Si", "Si", "Si", "Si", "Si", "Si", "Si", "Si", "Si", "Si", "Si", "Si", "Si", "Si", "Si", "Si", "Si", "Si", "Si", "Si", "Si", "Si", "Si", "Si", "Si", "Mo", "Si", "Si", "Si", "Si", "Si", "Si", "Si", "Si", "N", "N", "N", "N", "N", "Mo", "Mo", "Mo", "Mo", "Mo", "Mo", "Mo", "Mo", "Mo", "Mo", "Mo", "Mo", "Mo", "Mo", "Mo", "Mo", "Mo", "Mo", "Mo", "Mo", "Mo", "N", "Mo", "N", "N", "Mo", "N", "N", "Mo", "N", "Mo", "Mo", "Mo", "N", "N", "N", "Mo", "Mo", "Mo", "Mo", "Mo", "Mo", "N", "N", "N", "Mo", "Mo", "Mo", "Mo", "Mo", "Mo", "N", "N", "N", "Mo", "Mo", "Mo", "Mo", "Mo", "Mo", "N", "N", "N", "Mo", "Mo", "Mo", "Mo", "Mo", "Mo", "N", "N", "N", "Mo", "Mo", "Mo", "Mo", "Mo", "Mo", "N", "N", "N", "Mo", "Mo", "Mo"], "cartesian_positions_angstrom": [[-4.164, -3.278, -15.196], [-7.995, -5.141, -15.21], [-5.102, -5.858, -15.166], [-10.049, -5.808, -15.122], [-6.161, -3.985, -15.159], [-6.92, -7.012, -15.096], [-9.073, -3.243, -15.198], [-6.943, 2.107, -15.06], [-5.114, 3.222, -15.096], [-7.892, -0.515, -15.156], [-8.952, 1.385, -15.087], [-5.179, -1.382, -15.117], [-8.02, 4.0, -15.039], [-3.075, -5.174, -15.081], [-2.298, -2.168, -15.044], [-4.092, -7.788, -15.09], [-4.063, 1.309, -15.036], [-1.332, 0.46, -15.047], [-8.0, -4.961, -13.2], [-5.071, -6.057, -13.145], [-4.089, -3.262, -13.118], [-6.084, 0.447, -13.132], [-9.924, -1.387, -13.151], [-10.85, -4.165, -13.135], [-4.951, 3.03, -13.064], [-7.057, -2.304, -13.1], [-8.939, 1.306, -13.023], [-3.149, -0.618, -13.019], [-8.994, -3.214, -13.092], [-7.99, -0.467, -13.072], [-1.276, 0.414, -12.972], [-4.102, 1.2, -12.91], [-6.072, -8.631, -12.856], [-5.111, -1.411, -12.896], [-4.096, -7.806, -12.879], [-8.123, 4.016, -12.69], [-9.822, -5.984, -11.804], [-6.028, -4.207, -11.803], [-3.219, -5.111, -11.675], [-6.845, 2.249, -11.516], [-7.06, -6.68, -11.523], [-2.365, -2.509, -11.349], [-5.23, -1.937, -10.922], [-10.298, -4.803, -10.549], [-7.744, -2.074, -10.646], [-0.319, -0.177, -10.129], [-5.909, -9.414, -10.09], [-3.925, 0.005, -9.816], [-9.033, -3.903, -9.677], [-5.922, 1.277, -9.574], [-7.375, -5.53, -9.465], [-7.825, -0.066, -9.448], [-5.579, -4.04, -9.419], [-1.885, -3.91, -9.457], [-3.68, -5.325, -9.39], [-5.766, -8.291, -7.897], [-7.703, 4.212, -7.88], [-3.848, -1.222, -7.748], [-9.58, -2.828, -7.649], [-5.833, 2.759, -7.738], [-3.818, -6.94, -7.727], [-5.758, -2.595, -7.595], [-7.652, -6.91, -7.636], [-7.756, -1.361, -7.518], [-1.908, -2.562, -7.592], [-5.741, -4.093, -5.766], [-5.786, 1.409, -5.787], [-1.945, -4.052, -5.767], [-5.751, -9.51, -5.834], [-9.602, -4.144, -5.73], [-3.854, 0.051, -5.767], [-7.66, -5.473, -5.768], [-0.0, -0.013, -5.822], [-3.837, -5.488, -5.812], [-7.709, 0.06, -5.692], [-3.846, -1.36, -3.846], [-7.693, -6.8, -3.846], [-7.693, 4.08, -3.846], [-3.846, -6.8, -3.846], [-7.693, -1.36, -3.846], [-5.77, -8.159, -3.846], [-5.77, -2.72, -3.846], [-9.616, -2.72, -3.846], [-1.923, -2.72, -3.846], [-5.77, 2.72, -3.846], [-5.77, -9.519, -1.923], [-5.77, -4.08, -1.923], [-9.616, -4.08, -1.923], [-1.923, -4.08, -1.923], [-5.77, 1.36, -1.923], [-3.846, -5.44, -1.923], [-3.846, 0.0, -1.923], [-7.693, 0.0, -1.923], [0.0, 0.0, -1.923], [-7.693, -5.44, -1.923], [-3.846, -6.8, 0.0], [-3.846, -1.36, 0.0], [-7.693, -1.36, 0.0], [-7.693, 4.08, 0.0], [-7.693, -6.8, 0.0], [-1.923, -2.72, 0.0], [-5.77, -8.159, 0.0], [-5.77, 2.72, 0.0], [-9.616, -2.72, 0.0], [-5.77, -2.72, 0.0], [-1.923, -4.08, 1.923], [-5.77, -9.519, 1.923], [-5.77, 1.36, 1.923], [-9.616, -4.08, 1.923], [-5.77, -4.08, 1.923], [0.0, 0.0, 1.923], [-3.846, -5.44, 1.923], [-7.693, -5.44, 1.923], [-7.693, 0.0, 1.923], [-3.846, 0.0, 1.923], [-7.693, 4.08, 3.846], [-3.846, -6.8, 3.846], [-7.693, -6.8, 3.846], [-7.693, -1.36, 3.846], [-3.846, -1.36, 3.846], [-9.616, -2.72, 3.846], [-1.923, -2.72, 3.846], [-5.77, -2.72, 3.846], [-5.77, 2.72, 3.846], [-5.77, -8.159, 3.846], [-9.608, -4.109, 5.774], [-1.941, -4.071, 5.789], [-5.769, -4.062, 5.788], [-5.747, 1.379, 5.784], [-5.804, -9.545, 5.741], [-7.676, 0.044, 5.729], [-0.022, -0.011, 5.806], [-3.856, -0.022, 5.784], [-7.683, -5.457, 5.807], [-3.863, -5.414, 5.711], [-3.879, -6.885, 7.507], [-7.62, -1.335, 7.599], [-9.58, -2.647, 7.604], [-7.74, 3.983, 7.702], [-5.712, -2.702, 7.729], [-5.808, -8.21, 7.658], [-5.776, 2.728, 7.735], [-1.99, -2.789, 7.789], [-3.836, -1.291, 7.787], [-7.712, -6.761, 7.803], [-3.926, -5.709, 9.476], [-7.632, -0.07, 9.564], [-1.978, -4.374, 9.593], [-1.849, 1.343, 9.625], [-5.634, -4.108, 9.644], [-3.906, 0.181, 9.704], [-7.724, -5.217, 9.662], [-5.856, 1.521, 9.755], [-0.31, -0.484, 9.788], [-9.436, -3.58, 9.745], [-4.976, -7.527, 10.728], [-8.377, -1.806, 10.977], [-3.64, -9.554, 11.354], [-4.24, -1.239, 11.521], [-1.051, -1.562, 11.766], [-5.829, 2.846, 11.798], [-2.943, -6.971, 11.932], [-5.0, -3.503, 11.863], [-1.971, -4.152, 11.925], [-8.741, -5.295, 11.834], [-5.99, -6.017, 12.254], [-7.801, -2.364, 12.557], [-4.004, -0.595, 13.234], [-2.96, 1.989, 13.365], [-6.847, 0.255, 13.375], [-3.798, -9.756, 13.385], [-4.918, -7.946, 13.479], [-6.784, 4.661, 13.338], [-5.949, -1.608, 13.398], [-2.959, -2.418, 13.371], [-8.749, -0.656, 13.413], [-3.892, -5.168, 13.404], [-1.924, 0.216, 13.435], [-7.771, 2.1, 13.39], [-6.992, -4.084, 13.452], [-7.829, -7.111, 13.467], [-4.986, 1.244, 13.513], [-9.606, -3.318, 13.528], [-1.157, -1.41, 15.386], [-5.016, -3.185, 15.4], [-2.922, -6.977, 15.398], [-1.973, -4.356, 15.438], [-5.777, -6.211, 15.406], [-2.928, 2.072, 15.474], [-6.783, 0.228, 15.474], [-4.044, -9.644, 15.485], [-4.038, -0.596, 15.467], [-3.984, -5.086, 15.46], [-5.813, 2.866, 15.456], [-6.854, 4.779, 15.441], [-6.825, -4.333, 15.462], [-8.854, -5.02, 15.494], [-7.81, 2.136, 15.48], [-7.81, -6.898, 15.49], [-7.825, -2.416, 15.528], [-3.019, -2.477, 15.495], [-4.946, -7.958, 17.502], [-4.94, 1.088, 17.551], [-8.809, -0.677, 17.58], [-3.096, -6.91, 17.515], [-3.096, 2.154, 17.607], [-6.936, 0.339, 17.626], [-5.84, -1.455, 17.527], [-9.697, -3.284, 17.557], [-2.013, 0.347, 17.541], [-6.698, -4.394, 17.582], [-6.692, 4.672, 17.591], [-2.835, -2.599, 17.593], [-3.872, -9.781, 17.572], [-3.852, -0.725, 17.567], [-7.716, -2.502, 17.599], [-4.086, -5.024, 17.577], [-7.932, -6.842, 17.588], [-7.94, 2.209, 17.596], [-1.075, -1.625, 19.696], [-4.925, -3.42, 19.701], [-8.765, -5.239, 19.658], [-6.924, 4.901, 19.664], [-3.07, -2.368, 19.704], [-6.928, -4.158, 19.663], [-5.883, -5.991, 19.699], [-5.877, 3.073, 19.689], [-2.022, -4.191, 19.69], [-2.84, 1.956, 19.689], [-6.686, 0.14, 19.713], [-2.846, -7.09, 19.669], [-7.72, 1.993, 19.705], [-3.892, -5.247, 19.696], [-7.73, -7.076, 19.681], [-4.11, -9.563, 19.667], [-4.101, -0.52, 19.694], [-7.948, -2.308, 19.71], [-8.79, -0.682, 21.867], [-4.955, -7.956, 21.808], [-4.933, 1.088, 21.894], [-6.924, 0.337, 21.832], [-3.097, -6.894, 21.738], [-3.089, 2.149, 21.808], [-2.008, 0.326, 21.845], [-5.838, -1.47, 21.833], [-9.706, -3.259, 21.845], [-2.857, -2.577, 21.818], [-6.678, -4.388, 21.771], [-6.701, 4.67, 21.767], [-7.717, -2.511, 21.82], [-3.867, -9.762, 21.732], [-3.862, -0.716, 21.788], [-7.939, 2.207, 21.81], [-4.079, -5.023, 21.801], [-7.936, -6.846, 21.773]]}, "structure_relaxed_in_r2scan": {"lattice_angstrom": [[-7.693, 5.44, 0.0], [-3.846, -10.879, 0.0], [-2.677, -1.044, 39.048]], "species": ["N", "N", "N", "Mo", "Mo", "Mo", "Mo", "Mo", "N", "Mo", "N", "Mo", "N", "Mo", "Mo", "Mo", "Mo", "Mo", "Mo", "Mo", "Mo", "Mo", "Mo", "Mo", "Mo", "Mo", "Mo", "Mo", "N", "N", "N", "N", "Mo", "N", "N", "Mo", "Si", "Si", "Si", "Si", "Si", "Si", "Mo", "N", "Si", "Si", "Si", "Si", "Si", "Si", "Si", "Si", "Si", "Si", "Si", "Si", "Si", "Si", "Si", "Si", "Si", "Si", "Si", "Si", "Si", "Si", "Si", "Si", "Si", "Si", "Si", "Si", "Si", "Si", "Si", "Si", "Si", "Si", "Si", "Si", "Si", "Si", "Si", "Si", "Si", "Si", "Si", "Si", "Si", "Si", "Si", "Si", "Si", "Si", "Si", "Si", "Si", "Si", "Si", "Si", "Si", "Si", "Si", "Si", "Si", "Si", "Si", "Si", "Si", "Si", "Si", "Si", "Si", "Si", "Si", "Si", "Si", "Si", "Si", "Si", "Si", "Si", "Si", "Si", "Si", "Si", "Si", "Si", "Si", "Si", "Si", "Si", "Si", "Si", "Si", "Si", "Si", "Si", "Si", "Si", "Si", "Si", "Si", "Si", "Si", "Si", "Si", "Si", "Si", "Si", "Si", "Si", "Si", "Si", "Si", "Si", "Si", "Mo", "Si", "Si", "Si", "Si", "Si", "Si", "Si", "Si", "N", "N", "N", "N", "N", "Mo", "Mo", "Mo", "Mo", "Mo", "Mo", "Mo", "Mo", "Mo", "Mo", "Mo", "Mo", "Mo", "Mo", "Mo", "Mo", "Mo", "Mo", "Mo", "Mo", "Mo", "N", "Mo", "N", "N", "Mo", "N", "N", "Mo", "N", "Mo", "Mo", "Mo", "N", "N", "N", "Mo", "Mo", "Mo", "Mo", "Mo", "Mo", "N", "N", "N", "Mo", "Mo", "Mo", "Mo", "Mo", "Mo", "N", "N", "N", "Mo", "Mo", "Mo", "Mo", "Mo", "Mo", "N", "N", "N", "Mo", "Mo", "Mo", "Mo", "Mo", "Mo", "N", "N", "N", "Mo", "Mo", "Mo", "Mo", "Mo", "Mo", "N", "N", "N", "Mo", "Mo", "Mo"], "cartesian_positions_angstrom": [[-4.136, -3.33, -15.227], [-7.988, -5.189, -15.246], [-5.131, -5.915, -15.19], [-10.094, -5.845, -15.104], [-6.178, -4.012, -15.231], [-6.921, -7.085, -15.13], [-9.031, -3.312, -15.221], [-6.977, 2.096, -15.104], [-5.116, 3.169, -15.156], [-7.995, -0.471, -15.185], [-9.022, 1.41, -15.101], [-5.144, -1.428, -15.168], [-8.062, 3.996, -15.13], [-3.1, -5.229, -15.12], [-2.35, -2.153, -15.046], [-4.178, -7.854, -15.115], [-4.096, 1.253, -15.072], [-1.343, 0.47, -15.062], [-8.053, -4.964, -13.263], [-5.087, -6.074, -13.166], [-4.154, -3.292, -13.154], [-6.112, 0.438, -13.153], [-9.998, -1.348, -13.144], [-10.859, -4.24, -13.122], [-4.951, 2.991, -13.133], [-7.093, -2.386, -13.053], [-8.908, 1.252, -13.083], [-3.142, -0.677, -13.013], [-9.068, -3.176, -13.167], [-8.006, -0.552, -13.124], [-1.312, 0.391, -12.996], [-4.083, 1.144, -12.98], [-6.091, -8.636, -12.862], [-5.147, -1.438, -12.958], [-4.112, -7.854, -12.928], [-8.123, 3.994, -12.685], [-9.774, -6.048, -11.795], [-6.073, -4.281, -11.776], [-3.262, -5.109, -11.63], [-6.786, 2.249, -11.506], [-7.13, -6.646, -11.535], [-2.45, -2.6, -11.352], [-5.21, -1.947, -10.991], [-10.287, -4.829, -10.598], [-7.752, -2.092, -10.656], [-0.303, -0.212, -10.155], [-5.92, -9.476, -10.103], [-3.974, 0.001, -9.823], [-9.051, -3.905, -9.686], [-5.931, 1.297, -9.549], [-7.4, -5.54, -9.456], [-7.826, -0.07, -9.465], [-5.6, -4.045, -9.399], [-1.891, -3.923, -9.428], [-3.699, -5.326, -9.357], [-5.78, -8.324, -7.906], [-7.698, 4.23, -7.874], [-3.853, -1.232, -7.755], [-9.598, -2.838, -7.652], [-5.845, 2.763, -7.711], [-3.841, -6.963, -7.724], [-5.773, -2.597, -7.58], [-7.653, -6.922, -7.624], [-7.768, -1.367, -7.533], [-1.9, -2.552, -7.585], [-5.743, -4.101, -5.76], [-5.789, 1.405, -5.776], [-1.948, -4.057, -5.766], [-5.757, -9.515, -5.829], [-9.609, -4.144, -5.73], [-3.859, 0.047, -5.773], [-7.666, -5.471, -5.764], [-0.004, -0.01, -5.816], [-3.841, -5.496, -5.819], [-7.709, 0.052, -5.701], [-3.846, -1.36, -3.846], [-7.693, -6.8, -3.846], [-7.693, 4.08, -3.846], [-3.846, -6.8, -3.846], [-7.693, -1.36, -3.846], [-5.77, -8.159, -3.846], [-5.77, -2.72, -3.846], [-9.616, -2.72, -3.846], [-1.923, -2.72, -3.846], [-5.77, 2.72, -3.846], [-5.77, -9.519, -1.923], [-5.77, -4.08, -1.923], [-9.616, -4.08, -1.923], [-1.923, -4.08, -1.923], [-5.77, 1.36, -1.923], [-3.846, -5.44, -1.923], [-3.846, 0.0, -1.923], [-7.693, 0.0, -1.923], [0.0, 0.0, -1.923], [-7.693, -5.44, -1.923], [-3.846, -6.8, 0.0], [-3.846, -1.36, 0.0], [-7.693, -1.36, 0.0], [-7.693, 4.08, 0.0], [-7.693, -6.8, 0.0], [-1.923, -2.72, 0.0], [-5.77, -8.159, 0.0], [-5.77, 2.72, 0.0], [-9.616, -2.72, 0.0], [-5.77, -2.72, 0.0], [-1.923, -4.08, 1.923], [-5.77, -9.519, 1.923], [-5.77, 1.36, 1.923], [-9.616, -4.08, 1.923], [-5.77, -4.08, 1.923], [0.0, 0.0, 1.923], [-3.846, -5.44, 1.923], [-7.693, -5.44, 1.923], [-7.693, 0.0, 1.923], [-3.846, 0.0, 1.923], [-7.693, 4.08, 3.846], [-3.846, -6.8, 3.846], [-7.693, -6.8, 3.846], [-7.693, -1.36, 3.846], [-3.846, -1.36, 3.846], [-9.616, -2.72, 3.846], [-1.923, -2.72, 3.846], [-5.77, -2.72, 3.846], [-5.77, 2.72, 3.846], [-5.77, -8.159, 3.846], [-9.604, -4.103, 5.775], [-1.94, -4.073, 5.79], [-5.773, -4.063, 5.783], [-5.742, 1.375, 5.775], [-5.796, -9.543, 5.74], [-7.672, 0.043, 5.732], [-0.014, -0.008, 5.801], [-3.847, -0.024, 5.779], [-7.682, -5.458, 5.802], [-3.866, -5.411, 5.714], [-3.876, -6.872, 7.516], [-7.618, -1.327, 7.606], [-9.585, -2.643, 7.607], [-7.727, 3.994, 7.693], [-5.718, -2.706, 7.724], [-5.801, -8.207, 7.656], [-5.765, 2.731, 7.712], [-1.975, -2.782, 7.783], [-3.838, -1.303, 7.772], [-7.702, -6.758, 7.792], [-3.9, -5.695, 9.496], [-7.598, -0.05, 9.568], [-1.958, -4.356, 9.596], [-1.839, 1.316, 9.598], [-5.632, -4.111, 9.637], [-3.896, 0.169, 9.685], [-7.738, -5.21, 9.645], [-5.822, 1.545, 9.746], [-0.316, -0.511, 9.8], [-9.455, -3.572, 9.741], [-4.984, -7.538, 10.732], [-8.335, -1.819, 10.953], [-3.644, -9.558, 11.36], [-4.231, -1.265, 11.515], [-1.044, -1.646, 11.761], [-5.73, 2.896, 11.764], [-2.938, -7.04, 11.904], [-5.028, -3.578, 11.892], [-1.973, -4.133, 11.938], [-8.696, -5.464, 11.81], [-5.999, -6.038, 12.232], [-7.773, -2.377, 12.539], [-4.012, -0.607, 13.212], [-2.933, 1.895, 13.39], [-6.815, 0.19, 13.298], [-3.834, -9.803, 13.363], [-4.924, -7.993, 13.476], [-6.786, 4.625, 13.37], [-5.919, -1.684, 13.395], [-3.008, -2.439, 13.427], [-8.756, -0.691, 13.366], [-3.886, -5.218, 13.415], [-1.891, 0.127, 13.403], [-7.718, 2.024, 13.415], [-7.017, -4.142, 13.461], [-7.774, -7.166, 13.529], [-4.989, 1.232, 13.476], [-9.625, -3.376, 13.506], [-1.178, -1.428, 15.423], [-5.031, -3.254, 15.434], [-2.982, -7.054, 15.42], [-1.952, -4.449, 15.409], [-5.772, -6.264, 15.417], [-2.975, 2.041, 15.486], [-6.866, 0.204, 15.44], [-3.969, -9.674, 15.48], [-4.006, -0.677, 15.461], [-3.975, -5.152, 15.465], [-5.808, 2.817, 15.472], [-6.841, 4.718, 15.464], [-6.85, -4.354, 15.489], [-8.862, -5.078, 15.511], [-7.835, 2.106, 15.467], [-7.813, -6.946, 15.542], [-7.82, -2.46, 15.522], [-2.997, -2.549, 15.54], [-4.927, -7.97, 17.53], [-4.933, 1.061, 17.561], [-8.78, -0.729, 17.551], [-3.058, -6.935, 17.504], [-3.048, 2.084, 17.628], [-6.902, 0.297, 17.603], [-5.834, -1.56, 17.528], [-9.706, -3.352, 17.538], [-1.994, 0.226, 17.505], [-6.685, -4.454, 17.592], [-6.717, 4.617, 17.59], [-2.846, -2.668, 17.59], [-3.879, -9.828, 17.573], [-3.862, -0.794, 17.564], [-7.729, -2.59, 17.588], [-4.074, -5.099, 17.586], [-7.916, -6.916, 17.6], [-7.91, 2.162, 17.576], [-1.105, -1.649, 19.713], [-4.942, -3.406, 19.682], [-8.765, -5.266, 19.711], [-6.918, 4.854, 19.652], [-3.072, -2.417, 19.706], [-6.908, -4.222, 19.652], [-5.886, -6.087, 19.724], [-5.88, 3.008, 19.673], [-2.014, -4.254, 19.72], [-2.837, 1.895, 19.686], [-6.712, 0.078, 19.682], [-2.913, -7.134, 19.669], [-7.725, 1.956, 19.688], [-3.915, -5.259, 19.693], [-7.745, -7.134, 19.696], [-4.128, -9.604, 19.668], [-4.098, -0.567, 19.682], [-7.904, -2.351, 19.697], [-8.796, -0.616, 21.84], [-4.989, -7.866, 21.799], [-4.908, 1.029, 21.872], [-6.887, 0.313, 21.767], [-2.984, -7.088, 21.718], [-3.038, 2.056, 21.784], [-2.005, 0.175, 21.827], [-5.851, -1.542, 21.829], [-9.643, -3.502, 21.803], [-2.836, -2.644, 21.805], [-6.757, -4.419, 21.761], [-6.764, 4.689, 21.766], [-7.769, -2.513, 21.79], [-3.933, -9.737, 21.704], [-3.888, -0.817, 21.769], [-7.935, 2.154, 21.807], [-3.948, -5.214, 21.804], [-7.894, -6.903, 21.777]]}}, {"contact_face": "(001)", "contact_strains_percent": [1.1, -4.7], "area_angstrom2": 104.6, "formula": "Mo97N46Si125", "electron_barrier_eV": 0.59, "hole_barrier_eV": 0.52, "interface_energy_J_per_m2": 1.4, "depth_of_the_deepest_atom_whose_bonding_differs_from_the_bulks_angstrom": 5.8, "k_mesh": [4, 2, 1], "largest_force_eV_per_angstrom": 0.118, "relaxation_settled": true, "thickest_mixed_layer_angstrom": 1.3, "contact_atoms": 143, "contact_atoms_over_3.6_angstrom_from_the_semiconductors": 96, "structure_from_the_learned_potential": {"lattice_angstrom": [[-7.693, 5.44, 0.0], [-3.846, -10.879, 0.0], [0.586, 3.436, 39.958]], "species": ["Mo", "Mo", "N", "N", "N", "N", "Mo", "Mo", "N", "N", "Mo", "Mo", "Mo", "Mo", "Mo", "Mo", "Mo", "Mo", "N", "Mo", "Mo", "N", "Mo", "Mo", "Mo", "N", "Mo", "N", "Mo", "Mo", "Mo", "Mo", "Mo", "N", "Mo", "Si", "Si", "Si", "Si", "Si", "Si", "Si", "Si", "Si", "Si", "Si", "Si", "Si", "Mo", "Si", "Si", "Si", "Si", "Si", "Si", "Si", "Si", "Si", "Si", "Si", "Si", "Si", "Si", "Si", "Si", "Si", "Si", "Si", "Si", "Si", "Si", "Si", "Si", "Si", "Si", "Si", "Si", "Si", "Si", "Si", "Si", "Si", "Si", "Si", "Si", "Si", "Si", "Si", "Si", "Si", "Si", "Si", "Si", "Si", "Si", "Si", "Si", "Si", "Si", "Si", "Si", "Si", "Si", "Si", "Si", "Si", "Si", "Si", "Si", "Si", "Si", "Si", "Si", "Si", "Si", "Si", "Si", "Si", "Si", "Si", "Si", "Si", "Si", "Si", "Si", "Si", "Si", "Si", "Si", "Si", "Si", "Si", "Si", "Si", "Si", "Si", "Si", "Si", "Si", "Si", "Si", "Si", "Si", "Si", "Si", "Si", "Si", "Si", "Si", "Si", "Si", "Si", "N", "Si", "Si", "Si", "Si", "Si", "Si", "Si", "Si", "Si", "Mo", "N", "N", "Mo", "Mo", "Mo", "Mo", "Mo", "Mo", "Mo", "Mo", "Mo", "N", "Mo", "Mo", "N", "Mo", "Mo", "Mo", "Mo", "Mo", "Mo", "Mo", "Mo", "Mo", "Mo", "N", "N", "Mo", "N", "N", "N", "N", "Mo", "N", "N", "N", "N", "N", "N", "Mo", "Mo", "Mo", "Mo", "Mo", "Mo", "Mo", "Mo", "Mo", "Mo", "Mo", "Mo", "Mo", "Mo", "Mo", "Mo", "Mo", "Mo", "Mo", "Mo", "Mo", "Mo", "Mo", "Mo", "N", "N", "N", "N", "N", "N", "N", "N", "N", "N", "N", "N", "Mo", "Mo", "Mo", "Mo", "Mo", "Mo", "Mo", "Mo", "Mo", "Mo", "Mo", "Mo", "Mo", "Mo", "Mo", "Mo", "Mo", "Mo", "Mo", "Mo", "Mo", "Mo", "Mo", "Mo", "N", "N", "N", "N", "N", "N"], "cartesian_positions_angstrom": [[-8.765, -2.748, -14.387], [-4.958, -10.018, -14.268], [-3.984, -2.753, -14.292], [-5.879, 0.912, -14.288], [-7.81, 4.481, -14.291], [-9.747, -0.922, -14.314], [-2.999, -4.555, -14.098], [-4.908, -0.898, -14.139], [-5.922, -8.152, -14.148], [-7.821, -4.6, -14.114], [-6.884, 2.68, -14.004], [-6.805, -6.345, -13.755], [-2.031, -1.872, -14.012], [-7.823, 0.024, -14.031], [-4.022, -7.244, -13.967], [-5.899, -3.747, -13.963], [-3.989, 1.863, -13.906], [-9.688, -5.54, -13.937], [-8.778, -2.744, -12.378], [-6.869, -1.855, -12.336], [-10.672, -3.669, -12.355], [-4.924, -10.006, -12.223], [-4.011, -2.715, -12.226], [-3.067, -0.032, -12.219], [-9.751, -0.933, -12.246], [-3.012, -4.532, -12.051], [-8.865, -7.213, -12.046], [-4.972, -0.91, -12.084], [-7.936, 4.467, -12.133], [-5.783, -8.212, -11.9], [-5.958, 0.924, -12.082], [-8.824, 1.752, -11.996], [-4.832, -5.438, -11.854], [-6.885, 2.736, -11.894], [-7.912, -4.512, -11.849], [-3.953, 1.85, -10.788], [-7.799, -0.192, -10.75], [-5.875, -3.517, -10.655], [-2.114, -1.815, -10.668], [-3.758, -7.39, -10.643], [-6.788, -6.381, -10.63], [-9.73, -3.813, -9.903], [-8.968, -6.045, -9.832], [-7.708, 5.315, -9.668], [-1.816, -4.111, -9.434], [-4.04, -5.028, -9.361], [-3.432, -0.106, -9.468], [-5.737, 0.937, -9.389], [-7.661, -2.359, -9.468], [-1.714, 1.567, -9.491], [-7.7, -0.032, -8.402], [-5.5, -3.131, -8.12], [-7.694, -6.748, -7.857], [-3.854, -6.7, -7.701], [-5.71, 2.677, -7.765], [-9.689, -2.735, -7.734], [-7.615, 4.076, -7.668], [-1.832, -2.682, -7.59], [-3.821, -1.49, -7.631], [-5.745, -8.046, -7.591], [-7.509, -2.011, -7.066], [-5.786, -4.042, -5.869], [-5.739, 1.382, -5.778], [-1.909, -4.093, -5.726], [-5.783, -9.527, -5.764], [-9.632, -4.084, -5.791], [-3.868, -0.022, -5.774], [-7.703, -5.435, -5.854], [0.003, -0.001, -5.762], [-3.842, -5.412, -5.734], [-7.657, 0.022, -5.779], [-3.846, -1.36, -3.846], [-7.693, -6.8, -3.846], [-7.693, 4.08, -3.846], [-3.846, -6.8, -3.846], [-7.693, -1.36, -3.846], [-5.77, -8.159, -3.846], [-5.77, -2.72, -3.846], [-9.616, -2.72, -3.846], [-1.923, -2.72, -3.846], [-5.77, 2.72, -3.846], [-5.77, -9.519, -1.923], [-5.77, -4.08, -1.923], [-9.616, -4.08, -1.923], [-1.923, -4.08, -1.923], [-5.77, 1.36, -1.923], [-3.846, -5.44, -1.923], [-3.846, 0.0, -1.923], [-7.693, 0.0, -1.923], [0.0, 0.0, -1.923], [-7.693, -5.44, -1.923], [-3.846, -6.8, 0.0], [-3.846, -1.36, 0.0], [-7.693, -1.36, 0.0], [-7.693, 4.08, 0.0], [-7.693, -6.8, 0.0], [-1.923, -2.72, 0.0], [-5.77, -8.159, 0.0], [-5.77, 2.72, 0.0], [-9.616, -2.72, 0.0], [-5.77, -2.72, 0.0], [-1.923, -4.08, 1.923], [-5.77, -9.519, 1.923], [-5.77, 1.36, 1.923], [-9.616, -4.08, 1.923], [-5.77, -4.08, 1.923], [0.0, 0.0, 1.923], [-3.846, -5.44, 1.923], [-7.693, -5.44, 1.923], [-7.693, 0.0, 1.923], [-3.846, 0.0, 1.923], [-7.693, 4.08, 3.846], [-3.846, -6.8, 3.846], [-7.693, -6.8, 3.846], [-7.693, -1.36, 3.846], [-3.846, -1.36, 3.846], [-9.616, -2.72, 3.846], [-1.923, -2.72, 3.846], [-5.77, -2.72, 3.846], [-5.77, 2.72, 3.846], [-5.77, -8.159, 3.846], [-9.645, -4.08, 5.771], [-1.906, -4.073, 5.804], [-5.756, -4.046, 5.814], [-5.769, 1.315, 5.745], [-5.793, -9.54, 5.703], [-7.69, -0.044, 5.816], [-0.03, -0.023, 5.79], [-3.846, -0.055, 5.829], [-7.707, -5.387, 5.721], [-3.83, -5.4, 5.749], [-5.787, -8.003, 7.445], [-5.802, 2.714, 7.613], [-7.747, 4.001, 7.702], [-3.795, -6.777, 7.636], [-7.773, -6.741, 7.608], [-9.626, -2.743, 7.712], [-7.668, -1.419, 7.773], [-5.716, -2.753, 7.831], [-3.814, -1.373, 7.849], [-1.948, -2.833, 7.836], [-5.734, -9.43, 9.204], [-0.109, 0.005, 9.526], [-7.834, -5.338, 9.499], [-5.817, 1.416, 9.547], [-3.811, 0.232, 9.632], [-5.742, -4.289, 9.657], [-9.8, -4.017, 9.689], [-7.606, -0.098, 9.73], [-3.832, -5.69, 9.734], [-1.862, -4.2, 9.83], [-5.603, -8.032, 11.02], [-4.111, -6.959, 11.007], [-7.564, -6.734, 11.302], [-5.739, 2.935, 11.335], [-3.02, -8.285, 11.659], [-0.473, -0.374, 11.854], [-4.464, -1.986, 11.887], [-7.282, -1.086, 11.895], [-1.429, -3.008, 11.893], [-3.488, 0.53, 11.989], [-5.391, -4.439, 12.005], [-5.296, -9.323, 13.226], [-2.439, -5.626, 13.303], [-8.26, -3.894, 13.361], [-7.227, 3.345, 13.372], [-3.385, -3.792, 13.427], [-4.338, -6.52, 13.407], [-10.131, -4.794, 13.453], [-4.378, 2.521, 13.456], [-5.362, -0.265, 13.492], [-9.131, -2.021, 13.486], [-2.41, -1.191, 13.478], [-7.126, -5.609, 13.544], [-6.233, -7.509, 13.55], [-8.199, 0.662, 13.578], [-6.378, -2.864, 13.571], [-6.295, 1.543, 13.645], [-3.392, -8.455, 15.23], [-3.35, 0.641, 15.227], [-9.178, -6.545, 15.274], [-0.502, -0.224, 15.263], [-1.459, -2.927, 15.3], [-5.292, -4.753, 15.322], [-7.258, -1.112, 15.382], [-2.477, -5.688, 15.373], [-4.357, -2.028, 15.402], [-8.232, -3.855, 15.46], [-5.319, -9.302, 15.459], [-3.386, -3.841, 15.542], [-6.232, -7.428, 15.553], [-7.246, 3.43, 15.549], [-9.206, -2.039, 15.596], [-5.307, -0.231, 15.584], [-7.26, -5.641, 15.652], [-6.285, 1.59, 15.668], [-7.248, -1.129, 17.468], [-5.304, -4.75, 17.429], [-3.398, -8.384, 17.377], [-9.16, -6.56, 17.418], [-3.387, 0.678, 17.362], [-1.47, -2.933, 17.416], [-6.284, -2.945, 17.639], [-4.38, -6.586, 17.624], [-10.106, -4.736, 17.619], [-4.354, 2.496, 17.602], [-2.444, -1.132, 17.62], [-8.169, 0.714, 17.639], [-9.172, -2.04, 17.7], [-7.231, -5.663, 17.714], [-5.317, -9.283, 17.628], [-7.23, 3.398, 17.672], [-5.308, -0.22, 17.675], [-3.381, -3.849, 17.685], [-8.21, -3.832, 19.448], [-6.256, -7.503, 19.444], [-0.513, -0.209, 19.445], [-6.277, 1.598, 19.446], [-4.333, -2.058, 19.453], [-2.434, -5.654, 19.466], [-3.406, -8.38, 19.51], [-9.174, -6.573, 19.525], [-3.374, 0.699, 19.493], [-1.462, -2.938, 19.526], [-7.24, -1.126, 19.554], [-5.296, -4.743, 19.54], [-4.356, -6.57, 19.752], [-10.131, -4.751, 19.72], [-4.354, 2.495, 19.725], [-2.433, -1.123, 19.719], [-8.206, 0.689, 19.758], [-6.277, -2.943, 19.73], [-2.43, -5.659, 21.589], [-8.194, -3.846, 21.554], [-6.276, -7.465, 21.568], [-0.508, -0.216, 21.546], [-6.276, 1.589, 21.561], [-4.358, -2.032, 21.556], [-9.143, -2.021, 21.781], [-7.227, -5.653, 21.782], [-5.32, -9.286, 21.75], [-7.231, 3.417, 21.734], [-5.334, -0.229, 21.777], [-3.411, -3.851, 21.78], [-4.36, -6.551, 21.871], [-10.109, -4.767, 21.823], [-4.347, 2.497, 21.84], [-2.44, -1.114, 21.826], [-8.178, 0.65, 21.87], [-6.272, -2.949, 21.834], [-3.39, -8.378, 23.594], [-9.151, -6.559, 23.574], [-3.392, 0.683, 23.584], [-1.463, -2.942, 23.575], [-7.232, -1.146, 23.659], [-5.319, -4.754, 23.654], [-6.26, -7.445, 23.694], [-0.518, -0.217, 23.65], [-6.302, 1.57, 23.682], [-4.333, -2.019, 23.662], [-2.436, -5.662, 23.714], [-8.225, -3.862, 23.653], [-7.247, -5.642, 23.927], [-5.325, -9.285, 23.855], [-7.231, 3.415, 23.838], [-5.315, -0.233, 23.897], [-3.401, -3.835, 23.896], [-9.164, -2.05, 23.888]]}, "structure_relaxed_in_r2scan": {"lattice_angstrom": [[-7.693, 5.44, 0.0], [-3.846, -10.879, 0.0], [0.444, 3.483, 39.953]], "species": ["Mo", "Mo", "N", "N", "N", "N", "Mo", "Mo", "N", "N", "Mo", "Mo", "Mo", "Mo", "Mo", "Mo", "Mo", "Mo", "N", "Mo", "Mo", "N", "Mo", "Mo", "Mo", "N", "Mo", "N", "Mo", "Mo", "Mo", "Mo", "Mo", "N", "Mo", "Si", "Si", "Si", "Si", "Si", "Si", "Si", "Si", "Si", "Si", "Si", "Si", "Si", "Mo", "Si", "Si", "Si", "Si", "Si", "Si", "Si", "Si", "Si", "Si", "Si", "Si", "Si", "Si", "Si", "Si", "Si", "Si", "Si", "Si", "Si", "Si", "Si", "Si", "Si", "Si", "Si", "Si", "Si", "Si", "Si", "Si", "Si", "Si", "Si", "Si", "Si", "Si", "Si", "Si", "Si", "Si", "Si", "Si", "Si", "Si", "Si", "Si", "Si", "Si", "Si", "Si", "Si", "Si", "Si", "Si", "Si", "Si", "Si", "Si", "Si", "Si", "Si", "Si", "Si", "Si", "Si", "Si", "Si", "Si", "Si", "Si", "Si", "Si", "Si", "Si", "Si", "Si", "Si", "Si", "Si", "Si", "Si", "Si", "Si", "Si", "Si", "Si", "Si", "Si", "Si", "Si", "Si", "Si", "Si", "Si", "Si", "Si", "Si", "Si", "Si", "Si", "Si", "N", "Si", "Si", "Si", "Si", "Si", "Si", "Si", "Si", "Si", "Mo", "N", "N", "Mo", "Mo", "Mo", "Mo", "Mo", "Mo", "Mo", "Mo", "Mo", "N", "Mo", "Mo", "N", "Mo", "Mo", "Mo", "Mo", "Mo", "Mo", "Mo", "Mo", "Mo", "Mo", "N", "N", "Mo", "N", "N", "N", "N", "Mo", "N", "N", "N", "N", "N", "N", "Mo", "Mo", "Mo", "Mo", "Mo", "Mo", "Mo", "Mo", "Mo", "Mo", "Mo", "Mo", "Mo", "Mo", "Mo", "Mo", "Mo", "Mo", "Mo", "Mo", "Mo", "Mo", "Mo", "Mo", "N", "N", "N", "N", "N", "N", "N", "N", "N", "N", "N", "N", "Mo", "Mo", "Mo", "Mo", "Mo", "Mo", "Mo", "Mo", "Mo", "Mo", "Mo", "Mo", "Mo", "Mo", "Mo", "Mo", "Mo", "Mo", "Mo", "Mo", "Mo", "Mo", "Mo", "Mo", "N", "N", "N", "N", "N", "N"], "cartesian_positions_angstrom": [[-8.695, -2.801, -14.417], [-4.862, -10.0, -14.348], [-3.911, -2.796, -14.331], [-5.798, 0.896, -14.283], [-7.76, 4.478, -14.293], [-9.658, -0.964, -14.362], [-2.844, -4.561, -14.142], [-4.834, -0.929, -14.251], [-5.847, -8.145, -14.173], [-7.735, -4.648, -14.131], [-6.837, 2.651, -14.034], [-6.695, -6.345, -13.695], [-1.97, -1.898, -14.052], [-7.742, -0.022, -14.077], [-3.914, -7.298, -14.001], [-5.837, -3.718, -13.978], [-3.897, 1.829, -13.911], [-9.645, -5.512, -13.966], [-8.71, -2.778, -12.434], [-6.784, -1.895, -12.352], [-10.617, -3.712, -12.363], [-4.844, -10.047, -12.313], [-3.925, -2.765, -12.265], [-2.991, -0.055, -12.22], [-9.671, -0.967, -12.293], [-2.918, -4.57, -12.088], [-8.742, -7.238, -12.135], [-4.894, -0.934, -12.22], [-7.874, 4.411, -12.166], [-5.739, -8.282, -11.917], [-5.916, 0.899, -12.099], [-8.749, 1.735, -12.0], [-4.757, -5.445, -11.883], [-6.801, 2.727, -11.914], [-7.87, -4.511, -11.848], [-3.923, 1.835, -10.797], [-7.725, -0.22, -10.759], [-5.84, -3.543, -10.66], [-2.032, -1.833, -10.671], [-3.672, -7.4, -10.648], [-6.663, -6.42, -10.623], [-9.644, -3.832, -9.9], [-8.846, -6.086, -9.874], [-7.689, 5.32, -9.679], [-1.775, -4.123, -9.434], [-4.027, -5.05, -9.371], [-3.455, -0.143, -9.503], [-5.736, 0.942, -9.36], [-7.608, -2.369, -9.476], [-1.728, 1.555, -9.521], [-7.687, -0.073, -8.366], [-5.496, -3.18, -8.159], [-7.709, -6.771, -7.812], [-3.837, -6.709, -7.684], [-5.718, 2.67, -7.725], [-9.684, -2.755, -7.736], [-7.608, 4.084, -7.671], [-1.82, -2.685, -7.582], [-3.82, -1.52, -7.644], [-5.746, -8.059, -7.604], [-7.488, -2.085, -7.04], [-5.794, -4.027, -5.875], [-5.748, 1.363, -5.763], [-1.914, -4.093, -5.723], [-5.788, -9.532, -5.768], [-9.636, -4.088, -5.787], [-3.87, -0.038, -5.787], [-7.704, -5.434, -5.836], [-0.001, 0.002, -5.76], [-3.851, -5.408, -5.732], [-7.672, 0.02, -5.775], [-3.846, -1.36, -3.846], [-7.693, -6.8, -3.846], [-7.693, 4.08, -3.846], [-3.846, -6.8, -3.846], [-7.693, -1.36, -3.846], [-5.77, -8.159, -3.846], [-5.77, -2.72, -3.846], [-9.616, -2.72, -3.846], [-1.923, -2.72, -3.846], [-5.77, 2.72, -3.846], [-5.77, -9.519, -1.923], [-5.77, -4.08, -1.923], [-9.616, -4.08, -1.923], [-1.923, -4.08, -1.923], [-5.77, 1.36, -1.923], [-3.846, -5.44, -1.923], [-3.846, 0.0, -1.923], [-7.693, 0.0, -1.923], [0.0, 0.0, -1.923], [-7.693, -5.44, -1.923], [-3.846, -6.8, 0.0], [-3.846, -1.36, 0.0], [-7.693, -1.36, 0.0], [-7.693, 4.08, 0.0], [-7.693, -6.8, 0.0], [-1.923, -2.72, 0.0], [-5.77, -8.159, 0.0], [-5.77, 2.72, 0.0], [-9.616, -2.72, 0.0], [-5.77, -2.72, 0.0], [-1.923, -4.08, 1.923], [-5.77, -9.519, 1.923], [-5.77, 1.36, 1.923], [-9.616, -4.08, 1.923], [-5.77, -4.08, 1.923], [0.0, 0.0, 1.923], [-3.846, -5.44, 1.923], [-7.693, -5.44, 1.923], [-7.693, 0.0, 1.923], [-3.846, 0.0, 1.923], [-7.693, 4.08, 3.846], [-3.846, -6.8, 3.846], [-7.693, -6.8, 3.846], [-7.693, -1.36, 3.846], [-3.846, -1.36, 3.846], [-9.616, -2.72, 3.846], [-1.923, -2.72, 3.846], [-5.77, -2.72, 3.846], [-5.77, 2.72, 3.846], [-5.77, -8.159, 3.846], [-9.644, -4.098, 5.747], [-1.903, -4.066, 5.798], [-5.757, -4.044, 5.819], [-5.764, 1.315, 5.741], [-5.792, -9.533, 5.715], [-7.686, -0.034, 5.809], [-0.037, -0.025, 5.795], [-3.842, -0.057, 5.834], [-7.702, -5.39, 5.719], [-3.826, -5.39, 5.739], [-5.781, -7.998, 7.465], [-5.815, 2.725, 7.6], [-7.751, 4.027, 7.726], [-3.781, -6.775, 7.617], [-7.776, -6.752, 7.597], [-9.61, -2.738, 7.654], [-7.67, -1.402, 7.767], [-5.727, -2.752, 7.832], [-3.823, -1.368, 7.853], [-1.947, -2.812, 7.816], [-5.739, -9.379, 9.261], [-0.125, 0.036, 9.573], [-7.803, -5.393, 9.507], [-5.818, 1.426, 9.526], [-3.811, 0.233, 9.636], [-5.71, -4.302, 9.663], [-9.741, -4.04, 9.605], [-7.634, -0.068, 9.724], [-3.79, -5.683, 9.703], [-1.891, -4.14, 9.831], [-5.484, -8.013, 11.109], [-3.962, -6.972, 10.998], [-7.492, -6.765, 11.334], [-5.766, 2.889, 11.358], [-2.593, -8.072, 11.451], [-0.566, -0.29, 11.908], [-4.506, -1.995, 11.991], [-7.355, -1.022, 11.899], [-1.529, -2.954, 11.924], [-3.512, 0.484, 11.978], [-5.456, -4.361, 12.0], [-5.394, -9.254, 13.354], [-2.492, -5.633, 13.465], [-8.321, -3.853, 13.401], [-7.263, 3.414, 13.4], [-3.406, -3.815, 13.497], [-4.432, -6.492, 13.44], [-10.263, -4.639, 13.517], [-4.399, 2.534, 13.408], [-5.426, -0.222, 13.538], [-9.118, -1.964, 13.52], [-2.484, -1.148, 13.562], [-7.219, -5.547, 13.562], [-6.32, -7.441, 13.725], [-8.235, 0.72, 13.634], [-6.423, -2.816, 13.642], [-6.33, 1.604, 13.728], [-3.441, -8.386, 15.26], [-3.389, 0.678, 15.253], [-9.23, -6.51, 15.288], [-0.491, -0.153, 15.288], [-1.522, -2.861, 15.308], [-5.371, -4.709, 15.325], [-7.293, -1.068, 15.465], [-2.539, -5.635, 15.504], [-4.452, -2.0, 15.488], [-8.295, -3.827, 15.501], [-5.355, -9.27, 15.545], [-3.453, -3.791, 15.591], [-6.316, -7.439, 15.721], [-7.296, 3.478, 15.571], [-9.237, -1.99, 15.67], [-5.329, -0.16, 15.629], [-7.308, -5.638, 15.671], [-6.353, 1.629, 15.724], [-7.313, -1.096, 17.591], [-5.358, -4.715, 17.468], [-3.469, -8.351, 17.431], [-9.217, -6.521, 17.455], [-3.449, 0.707, 17.413], [-1.523, -2.884, 17.438], [-6.336, -2.914, 17.488], [-4.46, -6.559, 17.632], [-10.194, -4.705, 17.517], [-4.408, 2.528, 17.618], [-2.504, -1.098, 17.562], [-8.243, 0.756, 17.645], [-9.235, -1.991, 17.758], [-7.297, -5.624, 17.749], [-5.376, -9.261, 17.695], [-7.282, 3.447, 17.717], [-5.381, -0.187, 17.735], [-3.444, -3.817, 17.743], [-8.28, -3.796, 19.427], [-6.337, -7.446, 19.445], [-0.576, -0.189, 19.485], [-6.348, 1.643, 19.46], [-4.396, -2.019, 19.427], [-2.497, -5.62, 19.489], [-3.478, -8.345, 19.572], [-9.24, -6.558, 19.589], [-3.44, 0.749, 19.555], [-1.504, -2.915, 19.576], [-7.312, -1.091, 19.702], [-5.339, -4.718, 19.615], [-4.413, -6.542, 19.773], [-10.179, -4.719, 19.66], [-4.413, 2.53, 19.761], [-2.499, -1.087, 19.684], [-8.265, 0.725, 19.78], [-6.337, -2.912, 19.619], [-2.492, -5.632, 21.621], [-8.252, -3.828, 21.531], [-6.339, -7.433, 21.578], [-0.571, -0.183, 21.602], [-6.334, 1.622, 21.594], [-4.413, -1.995, 21.529], [-9.177, -1.986, 21.707], [-7.274, -5.629, 21.742], [-5.377, -9.25, 21.673], [-7.284, 3.451, 21.638], [-5.423, -0.21, 21.729], [-3.488, -3.831, 21.689], [-4.423, -6.523, 21.897], [-10.166, -4.731, 21.781], [-4.414, 2.534, 21.883], [-2.501, -1.09, 21.796], [-8.242, 0.69, 21.9], [-6.336, -2.914, 21.744], [-3.468, -8.361, 23.57], [-9.21, -6.524, 23.562], [-3.464, 0.707, 23.539], [-1.525, -2.895, 23.526], [-7.298, -1.147, 23.631], [-5.378, -4.698, 23.631], [-6.325, -7.41, 23.716], [-0.574, -0.187, 23.746], [-6.333, 1.598, 23.73], [-4.381, -1.989, 23.639], [-2.513, -5.649, 23.752], [-8.311, -3.838, 23.638], [-7.296, -5.577, 23.914], [-5.405, -9.258, 23.794], [-7.27, 3.451, 23.768], [-5.375, -0.236, 23.876], [-3.444, -3.786, 23.839], [-9.232, -2.041, 23.844]]}}], "notes_on_the_results": {"notes": ["the search could add or remove atoms at the chemical potentials given, as if from a reservoir, and the interface energy includes what that gained; had the two crystals been their only source, with pure elements left over, the same cells would give 1.41 J/m², or less if those elements reacted in turn", "the learned potential has this contact's own cell up to 4% from r²SCAN's, so its choice of cells, and the strain energy that the interface energy rests on, are less sure"]}, "run_times": ["structure search with the learned potential PET-MAD, 2 runs (255 to 268 atoms): 1,020 to 1,123 s each on 16 vCPUs (AMD EPYC).", "r²SCAN relaxation in our DFT code, 2 runs (255 to 268 atoms): 966 to 996 s each on 16 vCPUs (AMD EPYC).", "r²SCAN single point in our DFT code (255 atoms): 258 s on 60 vCPUs (AMD EPYC).", "r²SCAN single point in our DFT code (268 atoms): 204 s on 60 vCPUs (AMD EPYC)."]}